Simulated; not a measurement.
{"formula": "CrVO4", "space_group": "P2_1", "property": "magnetic ordering temperature, exchange couplings and magnons", "method": {"name": "r²SCAN+U (U = 1 eV on Cr and 1 eV on V) fit to collinear orders' energies, with a classical Monte Carlo", "program": "The DFT code and UppASD 6.0.2", "known_error": "On oxides and fluorides with a U it was mostly too low, and came within a quarter of the measured ordering temperature for 7 of 9 in our first test but only 1 of 11 in a second, where it gave 0.1 to 2 times the measured one, and it was far too high for a ferromagnetic iodide."}, "notes": ["The couplings are from the energies of collinear orders, with the relaxed crystal held. 22 runs were made, in cells of up to 48 atoms. The k-meshes have 40 to 80 points.", "The Curie–Weiss temperature is much rougher than an ordering temperature, and can have the wrong sign where couplings compete.", "A coupling's neighbours are the number of such pairs that an atom of its first site has, on average.", "With the same couplings, quantum spins S would have mean-field and Curie–Weiss temperatures (S + 1)/S times as large as these classical ones.", "With a U the couplings and magnons may still be too strong. Classical spins order too low, which can hide that in the temperature.", "The remaining notes are on the crystal's structure and ground state.", "In our tests on oxides, the gap in r²SCAN with a U missed measured ones by 0.5 eV on average, and was about as often too wide as too narrow.", "r²SCAN+U can choose the wrong magnetic order, or give one to a crystal that really has none."], "values": {"curie_temperature_K": 46, "mean_field_temperature_K": 67, "curie_weiss_temperature_K": 67, "model_keeps_the_order": true, "magnon_bandwidth_meV": 20, "spin_wave_stiffness_meV_Å2": 27, "exchange_stiffness_pJ_per_m": 0.55, "mean_spins_with_what_they_induce_μB": {"Cr": 3.0}, "chief_couplings": [{"pair": "Cr–Cr", "distance_Å": 3.54, "neighbours": 2, "J_meV": 4.08}, {"pair": "Cr–Cr", "distance_Å": 3.54, "neighbours": 2, "J_meV": 2.66}, {"pair": "Cr–Cr", "distance_Å": 4.57, "neighbours": 2, "J_meV": 0.86}, {"pair": "Cr–Cr", "distance_Å": 5.34, "neighbours": 2, "J_meV": 0.51}, {"pair": "Cr–Cr", "distance_Å": 5.37, "neighbours": 2, "J_meV": 0.5}, {"pair": "Cr–Cr", "distance_Å": 5.37, "neighbours": 2, "J_meV": -0.27}, {"pair": "Cr–Cr", "distance_Å": 5.39, "neighbours": 2, "J_meV": 0.11}, {"pair": "Cr–Cr", "distance_Å": 5.77, "neighbours": 2, "J_meV": 0.46}, {"pair": "Cr–Cr", "distance_Å": 7.03, "neighbours": 2, "J_meV": -0.22}, {"pair": "Cr–Cr", "distance_Å": 7.07, "neighbours": 2, "J_meV": -0.24}, {"pair": "Cr–Cr", "distance_Å": 7.29, "neighbours": 2, "J_meV": 0.18}, {"pair": "Cr–Cr", "distance_Å": 7.29, "neighbours": 2, "J_meV": 0.06}]}, "structure": {"cell": {"a": 5.339, "b": 4.575, "c": 5.394, "beta": 114.93}, "sites": [["Cr", "2a", 0.0006, 0, 0.25], ["V", "2a", 0.4757, 0.4477, 0.2393], ["O", "2a", 0.1694, 0.6849, 0.1179], ["O", "2a", 0.1693, 0.8158, 0.614], ["O", "2a", 0.3548, 0.1961, 0.4116], ["O", "2a", 0.357, 0.2933, 0.9186]], "relaxed_in": "r²SCAN+U (U = 1 eV on Cr and 1 eV on V)", "starting_structure": "a calculated one from the Alexandria database"}, "ground_state": {"method": "r²SCAN+U", "program": "dft", "energy_above_hull_meV_per_atom": 37, "magnetic_order": "ferromagnetic"}, "notes_on_the_results": {"notes": ["They are fitted to E = −Σ J e·e over pairs of unit vectors, so a positive J favours parallel spins. There are 13 couplings, out to 7.4 Å, which take in those of longer bonds. Of the couplings, 1 is too small to tell from none, and taken as none. The fit has no separate term for 5 bonds within that reach, the shortest at 7.03 Å, so their couplings are either missing or taken in by others. The fit misses the energies by 0.02 meV per spin, where those energies span 15 meV per spin.", "All of one atom's couplings add up to: Cr +17.4 meV.", "In the model this order is stable against every small turn, so no spiral, canting or other order lies lower.", "The magnons are from linear spin-wave theory without anisotropy. Their stiffness is the geometric mean of three principal values that run from 18 to 36 meV Å².", "The remaining notes are on the crystal's structure and ground state.", "The crystal's relaxation began in space group P2_1/c with 12 atoms in the primitive cell, and didn't keep that symmetry.", "The crystal lies 37 meV per atom above another structure of this formula, a measured one (COD 1537316) in space group Cmcm.", "The gap depends on the magnetic order: on the k-points of the final runs in r²SCAN+U, an order with opposed spins at +14.2 meV per Cr has a gap about 0.5 eV wider than the given order's."]}, "run_times": {"this_property": ["r²SCAN+U single point, 22 runs (spin-polarised): from 11 s (24 atoms, 80 k-points) to 61 s (48 atoms, 40 k-points) on 16 vCPUs, summing to 9.4 min.", "UppASD, classical Heisenberg Monte Carlo temperature scan with the model's ground state and spin waves (4 spins and 48 couplings per cell, supercells of some thousands of spins): 21 s on 16 vCPUs (AMD EPYC).", "Together these used 2.6 vCPU-hours."]}}